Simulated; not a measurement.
{"property": "adsorption energy", "adsorbate": "AlEt3", "adsorbate_name": "triethylaluminium", "adsorbate_formula": "C6H15Al", "surface": "bare wurtzite ZnO(10-10)", "series": ["Adsorption of compounds of Al on bare wurtzite ZnO(10-10), changing the ligands", "Adsorption of the compounds MEt3 on bare wurtzite ZnO(10-10), changing the central atom M", "Adsorption of AlEt3 on the bare nonpolar faces of hexagonal semiconductors, changing the compound", "Adsorption of AlEt3 on bare oxides, changing the oxide", "Adsorption of AlEt3 on wurtzite ZnO(10-10), changing how the surface is ended"], "definition": "The energy of the slab with one adsorbate, less those of the relaxed clean slab and the free adsorbate, so that a negative one means binding. It has no zero-point, thermal or spin–orbit term.", "method": "Plane-wave PAW DFT, with a dipole correction and Gaussian smearing of 0.01 eV, extrapolated to none. r²SCAN+rVV10 relaxed the slabs at a cutoff of 570 eV with the Γ point. rev-vdW-DF2, RPBE-D3, HSE06-D3 and ωB97M-V are self-consistent single points on those structures, at 510 eV (570 for ωB97M-V). D3 is the dftd3 library's, with zero damping for RPBE and Becke–Johnson damping for HSE06. The free adsorbate is in a box, at Γ, relaxed from a conformer that the learned potential OrbMol chose. The DFT code's cutoffs are the middle of a smooth edge, and its single points have its search for lower electronic states. The slab's runs have no spin, and that with the adsorbate was tested for a magnetic state.", "slab": "The slab was cut from the bulk crystal, with 4 bilayers, of which the lowest 2 are held. Its back is bare and relaxed. Its cell has 64 Zn and 64 O, and one adsorbate on one side, which is 0.75 per nm².", "search": "The learned potential PET-MAD with D3 and another learned potential proposed poses from 240 starts and 48 further moves. DFT took a few steps in 10 trials, and went on to relax 4. The search was for the whole molecule, and didn't look for its reactions, whose products may lie much lower. Starts were put in contact, so a barrier may lie between the gas and a structure here.", "known_errors": "Against 25 measured energies of small molecules on bare MgO, TiO₂ and ZnO, r²SCAN+rVV10 passed our check. It missed them by 0.12 eV on average (20% of their mean), always binding too strongly, and changes between like cases by 0.08 eV (23%). The other methods' errors in the energies were 9% in rev-vdW-DF2, 17% in RPBE-D3, 24% in HSE06-D3 and 19% in ωB97M-V. None of those adsorbates had Al, so this case counts as unchecked. In 76 adsorptions of molecules on silicon and, less often, its oxide and nitride, mostly weak ones, the mean differences from our values corrected to CCSD(T) were 8% (0.05 eV) for r²SCAN+rVV10, 10% for rev-vdW-DF2, 12% for ωB97M-V, 15% for RPBE-D3 and 17% for HSE06-D3. In 70 random cases, two searches that were at least as thorough as this one differed by over 0.05 eV in five (by up to 1.2 eV, or about 50%), and in a sixth only one of them found a minimum with the molecule whole. So a lower structure is missed in a few per cent or more. In 25 cases, 1.3 to 2 times the area moved the energy by 0.02 eV on average (1%), and 0.19 at most. In 27 cases on nine crystalline faces, a slab half as thick again moved it by 0.01 eV on average (1%) and 0.08 at most, but on rutile TiO₂(110) the thickness moved it by up to 0.3 eV (12%).", "notes": ["The energies count from a single molecule, but its vapour can be largely dimers or larger clusters, from which it would bind less strongly."], "adsorption_energy_eV": {"r²SCAN+rVV10": -2.96, "rev-vdW-DF2": -2.46, "RPBE-D3": -2.71, "HSE06-D3": -2.96, "ωB97M-V": -2.93}, "agreement": "The 5 functionals agree on the sign. They span 0.50 eV, or 17% of r²SCAN+rVV10's value.", "log10_of_the_desorption_rate_per_s": {"about": "Only an estimate, which takes the binding energy for the barrier. Its prefactor of 1e16 per second is assumed, and could be off by two or three powers of ten. Each 0.1 eV of error in the energy is about another, and r²SCAN+rVV10 mostly binds too strongly, so the true rate is probably higher, and may lie outside the range. A reaction may come first.", "150 °C": {"r²SCAN+rVV10": -19, "range_over_the_functionals": [-19, -13]}, "300 °C": {"r²SCAN+rVV10": -10, "range_over_the_functionals": [-10, -6]}}, "in_r²SCAN+rVV10": {"geometry": {"about": "A bond here is a distance within 0.4 Å of the sum of two covalent radii, or 0.3 Å with H.", "binding": "Its Al is bonded to 1 O of the surface; 1 of its C is bonded to 1 Zn of the surface.", "bonds_to_the_surface": {"adsorbate Al (which had bonds to 3 C) to surface O (which had bonds to 3 Zn)": {"ang": [1.81], "bond_index_ICOBI": [0.61]}, "adsorbate C (which had bonds to 1 C, 2 H and 1 Al) to surface Zn (which had bonds to 3 O)": {"ang": [2.12], "bond_index_ICOBI": [0.24]}}, "height_of_its_lowest_Al_over_the_outermost_O_ang": 1.86, "its_most_changed_bonds_free_and_adsorbed_ang": {"Al–C": [[1.963, 2.208], [1.963, 1.979], [1.963, 1.972]], "C–H": [[1.093, 1.114], [1.094, 1.11], [1.093, 1.1], [1.098, 1.104]]}, "angles_free_and_adsorbed_deg": {"at its bonded Al": [[119.9, 120.0, 120.1], [103.1, 112.3, 117.3]]}, "largest_move_in_the_slab_but_for_H_ang": {"Zn": 0.53}, "shortest_distance_to_its_periodic_images_ang": 3.93}, "parts_of_the_energy_eV": {"straining_the_slab": 0.74, "straining_the_adsorbate": 1.41, "between_its_periodic_images_without_the_slab": -0.02, "joining_the_two_in_those_shapes": -5.09}, "rVV10's_term_within_the_whole_eV": -0.64, "bader_charges_e": {"net_on_the_adsorbate's_atoms": 0.3, "at_its_closest_bonds_before_and_after": {"adsorbate Al (which had bonds to 3 C)": [2.32, 2.42], "surface O (which had bonds to 3 Zn)": [-1.25, -1.46], "adsorbate C (which had bonds to 1 C, 2 H and 1 Al)": [-0.7, -0.61], "surface Zn (which had bonds to 3 O)": [1.25, 1.19]}}, "dipole_of_the_free_adsorbate_debye": 0.01, "shift_of_the_vacuum_level_on_adsorption_eV": -0.38, "structure": {"about": "In Å, from the slab's nearest atom, with z along the outward normal.", "cell_ang": [[12.903, 0.0, 0.0], [0.0, 10.392, 0.0], [0.0, 0.0, 30.0]], "adsorbate": ["Al 0.00 -0.22 1.80", "C 2.25 -2.47 2.14", "C 0.73 -2.29 2.02", "H 2.63 -3.19 1.40", "H 2.78 -1.51 2.04", "H 2.55 -2.88 3.11", "H 0.34 -1.95 3.00", "H 0.26 -3.29 1.97", "C 0.58 2.47 2.44", "C 1.27 1.10 2.52", "H -0.12 2.64 3.26", "H 1.26 3.33 2.41", "H -0.08 2.55 1.54", "H 2.18 1.09 1.92", "H 1.58 0.93 3.56", "C -2.55 -1.64 2.57", "C -1.81 -0.29 2.61", "H -2.18 -2.34 3.32", "H -3.63 -1.54 2.71", "H -2.40 -2.19 1.62", "H -1.73 0.02 3.66", "H -2.43 0.47 2.12"], "nearest_atoms_of_the_slab": ["O 0.00 0.00 0.00", "Zn 0.05 3.48 -0.30", "Zn -3.15 -1.76 -0.32", "Zn 0.11 -2.09 0.01", "Zn 3.26 -1.79 -0.36", "O -3.20 0.08 -0.14", "O 3.23 0.04 -0.08", "O 3.26 -5.17 -0.06", "O 0.06 -5.08 -0.06", "O 1.66 -2.57 -1.06", "O -1.51 -2.54 -0.97", "Zn 1.67 -4.53 -0.93", "Zn 1.63 0.63 -0.92", "O -1.53 2.62 -1.00", "O 1.62 2.60 -1.01", "Zn -1.58 0.65 -0.95", "O 4.88 -2.58 -1.01", "Zn 3.24 3.41 -0.40", "Zn 4.88 -4.55 -0.87", "O -3.17 -5.17 -0.06", "Zn -1.58 -4.52 -0.89", "O -4.76 -2.57 -1.00", "Zn -3.17 3.42 -0.42", "Zn -4.83 0.66 -0.91", "Zn 4.86 0.64 -0.88"]}}, "orbital_levels_from_the_vacuum_eV": {"about": "A thin slab's edges differ from a thick crystal's, and may be those of either face. An empty level within 1.2 eV of the vacuum is left out.", "r²SCAN+rVV10": {"clean_slab_over_the_whole_zone": {"highest_filled": -5.9, "lowest_empty": -4.64}, "free_adsorbate": {"highest_filled": -5.91}, "with_the_adsorbate_on_the_mesh": {"highest_filled": -5.53, "lowest_empty": -4.22, "shares_of_those_on_the_adsorbate": [0.0, 0.02]}}, "HSE06": {"clean_slab_over_the_whole_zone": {"highest_filled": -6.7, "lowest_empty": -4.16}, "free_adsorbate": {"highest_filled": -6.54}, "with_the_adsorbate_on_the_mesh": {"highest_filled": -6.29, "lowest_empty": -3.8, "shares_of_those_on_the_adsorbate": [0.91, 0.02]}}}, "runs_below": "They are those on the slab with its adsorbate, and any that ran out of memory. The references' had like inputs, and are left out with their warnings. The first steps were stopped after six on purpose, which the DFT code can call a failure.", "run_times": ["relaxations with a learned potential, and not DFT (150 atoms): 53 s on one shared H100.", "search for poses with the learned potential PET-MAD-S 1.6.0 and D3 (150 atoms): 1,728 s on 16 vCPUs (Intel Xeon).", "r²SCAN+rVV10 first steps from several poses in the DFT code, 3 runs (150 atoms): 382 to 561 s each on 8 vCPUs (AMD EPYC, Intel Xeon).", "r²SCAN+rVV10 relaxation, 4 runs (150 atoms): 135 to 344 s each on 8 vCPUs (AMD EPYC, Intel Xeon).", "r²SCAN+rVV10 single point, 2 runs (150 atoms): 326 to 490 s each on 8 vCPUs (AMD EPYC, Intel Xeon).", "rev-vdW-DF2 and RPBE single points (150 atoms): 87 s on 8 vCPUs (Intel Xeon).", "HSE06 single point (150 atoms): 1,134 s on 8 vCPUs (Intel Xeon).", "run in the DFT code that needed more memory: 645 s on 8 vCPUs (AMD EPYC).", "ωB97M-V single point (150 atoms): 650 s on 16 vCPUs (AMD EPYC)."]}